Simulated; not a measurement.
{"series": "Single impacts of O at 25 eV on fluorinated monoclinic HfO₂(-111), with 18.3 F per nm², along the normal", "what_changes": "the aim", "about": "These values are gathered from the members' own records, and the series may have further members that aren't given here. A pair of members is compared in the methods that have both. The methods disagree on it if two put it in opposite orders, each by more than any stated margin, and it's otherwise too close to tell if one is within that margin. Signs are counted likewise. A percentage is null where the mean size is within the margin. Agreement between methods doesn't show that they're right.", "quantities": [{"quantity": "the projectile's greatest depth beneath the host's highest atom, in Å", "methods_and_checks": ["Each value is from one trajectory of a neutral atom into a slab at rest, by Born–Oppenheimer dynamics in VASP in the functional that is named. It hasn't been checked against measurements."], "members": [{"member": "a point 0.1 Å from the highest Hf atom", "note": "Its own record lists a doubt.", "r²SCAN": -0.97}, {"member": "point 1 of an evenly scattered sequence", "note": "Its own record lists a doubt.", "r²SCAN": 2.3}]}, {"quantity": "the greatest kinetic energy of any of the slab's atoms, in eV", "methods_and_checks": ["Each value is from one trajectory of a neutral atom into a slab at rest, by Born–Oppenheimer dynamics in VASP in the functional that is named. It hasn't been checked against measurements."], "members": [{"member": "a point 0.1 Å from the highest Hf atom", "note": "Its own record lists a doubt.", "r²SCAN": 11.86}, {"member": "point 1 of an evenly scattered sequence", "note": "Its own record lists a doubt.", "r²SCAN": 12.63}]}, {"quantity": "the potential energy at the step with the greatest force on the projectile, in eV", "methods_and_checks": ["Single points in VASP on structures from one r²SCAN trajectory for each member, counted from the slab at rest and the projectile far away. All the methods share those structures, and what an impact leaves is partly chance, so their agreement doesn't make a jump between members a trend. No such energy has been checked against a measurement."], "members": [{"member": "a point 0.1 Å from the highest Hf atom", "note": "Its own record lists a doubt.", "r²SCAN": 9.51, "r²SCAN+rVV10": 9.43, "PBEsol": 8.48, "RPBE": 9.65}, {"member": "point 1 of an evenly scattered sequence", "note": "Its own record lists a doubt.", "r²SCAN": 9.34, "r²SCAN+rVV10": 9.16, "PBEsol": 8.12, "RPBE": 10.0}], "agreement": {"margin": 0.2, "all methods": {"on_each_member's_sign": {"agree": 2, "disagree": 0}, "on_each_pair's_order": {"agree": 0, "disagree": 1}}, "r²SCAN+rVV10 against r²SCAN": {"on_each_member's_sign": {"agree": 2, "disagree": 0}, "on_each_pair's_order": {"agree": 0, "disagree": 0, "too_close_to_tell": 1}, "mean_difference": -0.13, "mean_absolute_difference_as_percent_of_the_mean_size": 1.4, "mean_absolute_difference_in_changes_between_members_as_percent_of_their_mean_size": null}, "PBEsol against r²SCAN": {"on_each_member's_sign": {"agree": 2, "disagree": 0}, "on_each_pair's_order": {"agree": 0, "disagree": 0, "too_close_to_tell": 1}, "mean_difference": -1.12, "mean_absolute_difference_as_percent_of_the_mean_size": 11.9, "mean_absolute_difference_in_changes_between_members_as_percent_of_their_mean_size": null}, "RPBE against r²SCAN": {"on_each_member's_sign": {"agree": 2, "disagree": 0}, "on_each_pair's_order": {"agree": 0, "disagree": 0, "too_close_to_tell": 1}, "mean_difference": 0.4, "mean_absolute_difference_as_percent_of_the_mean_size": 4.2, "mean_absolute_difference_in_changes_between_members_as_percent_of_their_mean_size": null}}}]}